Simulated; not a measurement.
{"formula": "Ba2Sr3As4", "space_group": "P2_1/c", "property": "point defect", "of": {"defect": "Sr vacancy", "site": ["Sr", "2a", 0, 0, 0]}, "method": {"name": "HSE06 supercell at one k-point, with the atoms held where r²SCAN+rVV10 left them after a search in PBEsol, and corrected for its size", "program": "VASP 6.6.1, with our DFT code for the band gap and the permittivities, and pydefect 0.10.1 for the correction", "known_error": "This sort of defect wasn't checked systematically, but donors' levels deeper than 0.1 eV were 0.3 eV from measured ones on average, and anion vacancies' 0.5 eV."}, "notes": ["VASP then ran HSE06 on one of the defect's structures and on the perfect cell, with the atoms held. Those are the states that were stable in r²SCAN or might become so, and the hybrid hasn't tested any other charge. The valence-band top is the perfect cell's highest level, moved by r²SCAN's step from its k-point to the true top, and the gap of 1.3 eV is HSE06's by our DFT code."], "caution": "Some of these results are doubtful; see the notes after them.", "structure": {"cell": {"a": 8.911, "b": 8.352, "c": 8.284, "beta": 114.13}, "sites": [["Ba", "4e", 0.3058, 0.1785, 0.4529], ["Sr", "2a", 0, 0, 0], ["Sr", "4e", 0.2854, 0.6516, 0.288], ["As", "4e", 0.003, 0.1085, 0.6097], ["As", "4e", 0.3954, 0.5349, 0.6785]], "relaxed_in": "r²SCAN+rVV10", "starting_structure": "a guess, made by putting other elements into another crystal's structure, and relaxing or resizing it with learned potentials"}, "values": {"host_band_gap_eV": 1.29, "stable_charges": null, "transition_levels": [{"charges": "0/-1", "above_valence_band_eV": null, "below_conduction_band_eV": null}, {"charges": "-1/-2", "above_valence_band_eV": null, "below_conduction_band_eV": null}]}, "ground_state": {"method": "r²SCAN+rVV10", "program": "our DFT code", "energy_above_hull_meV_per_atom": 0, "magnetic_order": "none"}, "notes_on_the_results": {"notes": ["Charges from +2 to −2 were calculated, in a supercell of 54 atoms whose images lie 11.8 Å apart. There, at one k-point, VASP relaxed nine defect structures with PBEsol, and then, with r²SCAN+rVV10, the best at each charge that the defect held. A relaxation stops, often at its first step in the second functional, once it is predicted to gain under 4 meV more in the first or 8 meV in the second, and that gain is counted. One that runs out of steps may have up to 50 meV left. The size correction (after Kumagai and Oba) uses a static permittivity of 18 to 21 by axis. Of two sites it is on the one that is lowest at a charge of 0, by 0.67 eV in PBEsol. Its other charges were started only there, and on another site its levels may differ.", "As the Fermi level rises through the gap, the defect's charge seems to go from 0 to −1, then −2. (0/−1) isn't settled: at a charge of 0, a further hole may well be held like the one before it, but this method can't show by how much. (−1/−2) isn't settled: at a charge of −1, its hole might trap itself in so polar a crystal, and no distortion that would trap it was calculated. It isn't known whether the defect can turn positive.", "Counting from the valence-band top, the study from r²SCAN+rVV10's energies, in the same gap, has (0/−1) not settled; (−1/−2) not settled. Not all of that study's levels are settled.", "At a charge of −2, its 6 nearest As (at first 3.23 to 3.39 Å away) move about 0.2 Å outwards, its 2 nearest Sr (at first 3.85 Å away) move about 0.2 Å inwards, and its 2 nearest Ba (at first 3.92 Å away) move about 0.25 Å inwards.", "The study in r²SCAN has these doubts, which the hybrid hasn't tested. Two or more of the vacancy's holes can bond the anions around it in many ways, and the search began from few of those. In our tests on cations' vacancies a wider one lowered some states by over 1 eV, and changed the stable charges of 25 of 38, mostly by adding a positive one low in the gap. So at the charges that hold that many holes the energy may be too high, and a stable charge or a level may be missing or wrong.", "The remaining notes are on the crystal's structure and ground state.", "At its size, the gap in r²SCAN+rVV10 is typically 20 to 40% too narrow, by our tests, and can be under half the real one."]}, "run_times": {"this_property": ["Our DFT code, r²SCAN single point (18 atoms, 16 k-points): 13 s on 4 vCPUs (Intel Xeon).", "Our DFT code, r²SCAN single point (18 atoms, 72 k-points): 20 s on 16 vCPUs (Intel Xeon).", "Our DFT code, r²SCAN single point with band energies, 4 runs (18 atoms, 16 k-points): from 10 s (bands at 20 k-points) to 20 s (bands at 55 k-points) on 16 vCPUs (Intel Xeon), summing to 61 s.", "Our DFT code, r²SCAN single point with band energies, 3 runs (18 atoms): from 24 s (16 k-points, bands at 5 k-points) to 43 s (36 k-points, bands at 4 k-points) on 4 vCPUs (Intel Xeon), summing to 92 s.", "Our DFT code, HSE06 single point with band energies (18 atoms, 36 k-points, bands at 7 k-points): 10 min on 32 vCPUs (Intel Xeon).", "Our DFT code, r²SCAN DFPT Γ-point phonons, permittivity and Born charges with their ground state (18 atoms, 40 k-points, 192-point k-mesh for the field's response in a reduced basis): 27 min on 16 vCPUs (Intel Xeon).", "pydefect, finite-size charge corrections, 8 runs: 2 s each on 4 vCPUs (AMD EPYC), summing to 16 s.", "Its runs, timed or not, include those on the perfect crystal, and the semilocal search for the defect's structures."]}}